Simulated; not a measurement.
{"formula": "SmMn(SeO3)2Cl", "space_group": "P-1", "property": "magnetic ground state among collinear orders", "method": {"name": "r²SCAN+U (U = 1.7 eV on Mn)", "program": "our DFT code", "known_error": "On oxides and halides with a U in our tests, it told rightly whether a magnet has a net moment or is an antiferromagnet in 158 of 184, missed measured ordered moments by 0.3 μB on average, and gave an order to 10 of 11 that really have none. Its competing phases and elements may have used one too. Put on one zero, their energies agreed within 0.13 meV per atom in nine of ten, but about one magnetic run in fifty ended in another state."}, "notes": ["The moments are spins alone, and a site's is that within a sphere whose radius is about 0.4 of its atom's shortest bond.", "Sm is calculated as trivalent, with its 4f electrons held in the core, so their moment and levels are left out. Its PAW file is pslibrary's, regenerated with an added f projector that was set by agreement with VASP.", "Sm's empty 4f level may really lie below the conduction band, and narrow the gap.", "In our tests on oxides of divalent Mn or Ni, the gap in r²SCAN with a U was mostly too narrow, by up to 1.8 eV."], "caution": "Some of these results are doubtful; see the notes after them.", "values": {"magnetic_order_without_4f_moments": "ferromagnetic", "kind_of_order_is_decided_in_this_method": false, "net_moment_without_4f_moments_μB_per_formula_unit": 5.0, "magnetisation_without_4f_moments_T": 0.33, "site_moments_without_4f_moments_μB": {"Mn": 4.25, "Cl": 0.04}, "list_of_orders": [{"order": "spins opposed in none of the Mn–Mn pairs at 3.51 Å, none at 3.99 Å, all at 5.25 Å and none at 7.44 Å", "energy_meV_per_magnetic_atom": -0.8}, {"order": "spins opposed in none of the Mn–Mn pairs at 3.51 Å, none at 3.99 Å, all at 5.25 Å and all at 7.44 Å", "energy_meV_per_magnetic_atom": -0.8}, {"order": "spins opposed in none of the Mn–Mn pairs at 3.51 Å, all at 3.99 Å, all at 5.25 Å and none at 7.44 Å", "energy_meV_per_magnetic_atom": -0.1}, {"order": "spins opposed in none of the Mn–Mn pairs at 3.51 Å, all at 3.99 Å, all at 5.25 Å and all at 7.44 Å", "energy_meV_per_magnetic_atom": -0.1}, {"order": "parallel spins", "energy_meV_per_magnetic_atom": 0}, {"order": "spins opposed in all of the Mn–Mn pairs at 3.51 Å, none at 3.99 Å, all at 5.25 Å and all at 7.44 Å", "energy_meV_per_magnetic_atom": 0.2}]}, "structure": {"cell": {"a": 7.019, "b": 7.245, "c": 8.055, "alpha": 86.63, "beta": 71.8, "gamma": 64.28}, "sites": [["Sm", "2i", 0.1812, 0.1693, 0.4682], ["Mn", "2i", 0.1962, 0.0962, 0.9793], ["Se", "2i", 0.1796, 0.5249, 0.1827], ["Se", "2i", 0.2967, 0.7389, 0.6825], ["Cl", "2i", 0.4355, 0.851, 0.169], ["O", "2i", 0.0825, 0.2762, 0.7772], ["O", "2i", 0.0916, 0.8938, 0.5997], ["O", "2i", 0.125, 0.3156, 0.1863], ["O", "2i", 0.1727, 0.8292, 0.8987], ["O", "2i", 0.1834, 0.5234, 0.3933], ["O", "2i", 0.4469, 0.8773, 0.6136]], "relaxed_in": "r²SCAN+U (U = 1.7 eV on Mn)", "starting_structure": "a measured one from the Crystallography Open Database"}, "ground_state": {"method": "r²SCAN+U", "program": "our DFT code", "energy_above_hull_meV_per_atom": 0}, "notes_on_the_results": {"notes": ["By their coarse meshes of k-points, the list's energies can be several meV off.", "The magnetic order is undecided, since the lowest states are too close to rank with confidence. One of them has opposed spins and no net moment, and the values are for another.", "No state is clearly lower than this one, of those found from 16 collinear starts. The list's distances and energies, per Mn, are from rougher runs with fewer k-points, on the structure relaxed from parallel spins. With the full k-points, and relaxed only where that promised a gain, the best other state lies 0.8 meV per Mn lower. That is so slight that parallel spins are shown by convention. The gap depends on the order: in r²SCAN+U and on the same k-points, another state, with opposed spins and no net moment, has a gap that is 0.06 eV wider. The list leaves out further states, from −0.1 up."]}}